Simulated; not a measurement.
{"formula": "Nb4AuSiC2", "space_group": "P-6m2", "property": "electric field gradients and quadrupole couplings", "method": {"name": "r²SCAN", "program": "dft", "known_error": "These runs use's own PAW data, which differ from the ground state's."}, "notes": ["The gradients are for atoms at rest. Vzz is the tensor's principal value of largest size. A coupling is the size of eQVzz/h, for the isotope's tabulated quadrupole moment Q (Stone, IAEA, INDC(NDS)-0833, 2021). A site's number counts its element's sites in the structure's order.", "Spin–orbit coupling is left out, which can move the gradients at and beside Au. In our tests it moved some heavy elements' by next to nothing, and Bi's in Bi₂Se₃ by over half.", "At Nb1, Nb2, Si and C, a coarser mesh of k-points may change the gradient by up to a quarter, or by 0.04 × 10²¹ V/m² where it is small."], "values": {"sites": {"Nb1": {"Vzz_1e21_V_per_m2": 0.09, "asymmetry": 0.0, "isotope": "93Nb", "quadrupole_coupling_size_MHz": 0.7, "highest_NQR_line_MHz": 0.117}, "Nb2": {"Vzz_1e21_V_per_m2": 3.41, "asymmetry": 0.0, "isotope": "93Nb", "quadrupole_coupling_size_MHz": 26.4, "highest_NQR_line_MHz": 4.4}, "Au": {"Vzz_1e21_V_per_m2": -35.5, "asymmetry": 0.0, "Vzz_axis": "along c", "isotope": "197Au", "quadrupole_coupling_size_MHz": 470, "highest_NQR_line_MHz": 235}, "Si": {"Vzz_1e21_V_per_m2": -5.32, "asymmetry": 0.0}, "C": {"Vzz_1e21_V_per_m2": -0.09, "asymmetry": 0.0}}}, "structure": {"cell": {"a": 3.22, "c": 12.917}, "sites": [["Nb", "2g", 0, 0, 0.3536], ["Nb", "2h", "1/3", "2/3", 0.172], ["Au", "1a", 0, 0, 0], ["Si", "1d", "1/3", "2/3", 0.5], ["C", "2i", "2/3", "1/3", 0.2596]], "relaxed_in": "r²SCAN", "starting_structure": "a calculated one from the Open Quantum Materials Database"}, "ground_state": {"method": "r²SCAN", "program": "dft", "energy_above_hull_meV_per_atom": 100, "magnetic_order": "none"}, "notes_on_the_results": {"notes": ["By Löwdin's projections in the DFT code, Au's d orbitals hold 9.56 electrons, and dxy + dx²−y² − (dxz + dyz)/2 − dz² is +0.08, with z along the axis of Vzz. These counts move charge from anions to cations, so they compare only between sites with like neighbours, and to about 0.03 electron. A positive imbalance makes Vzz more positive, but uneven p orbitals, which aren't counted, often outweigh it.", "The gradient at Au is less sure than the known error says. Those of linear gold(I) were 11 to 38% too small, and those of square-planar gold(III) up to 1.9 mm/s off, most of all where the measured one is near zero."]}, "run_times": {"this_property": ["r²SCAN single point with electric field gradients (8 atoms, 4,375 k-points): 2.2 min on 4 vCPUs (Intel Xeon).", "r²SCAN single point with electric field gradients on a coarser k-mesh as a check (8 atoms, 2,000 k-points): 38 s on 4 vCPUs (Intel Xeon).", "r²SCAN single point (8 atoms, 900 k-points): 16 s on 4 vCPUs (Intel Xeon).", "Together these used 12 vCPU-minutes."]}}